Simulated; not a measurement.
{"formula": "Pd17Se15", "space_group": "Pm-3m", "property": "core-level shift in X-ray photoemission", "of": {"line": "Pd 3d", "reference": "palladium, in space group 225"}, "method": {"name": "r²SCAN without spin–orbit coupling, with a core electron lifted to the Fermi level on one atom in a supercell of 64 atoms, and the valence electrons relaxed (ΔSCF). Our own script subtracts the reference crystal's result", "program": "VASP 6.6.1", "known_error": "In our tests on 43 lines of metals it missed the measured shifts by 0.3 eV on average, and Pd's and Pt's in intermetallics were about 0.6 too high."}, "notes": ["The sites of Pd are numbered as the structure lists them, and a value without a site is the mean over its atoms.", "A positive shift is a higher binding energy than the reference's. The initial-state part is from the level's depth in the ground state, and the screening part is positive where the hole is screened less well than in the reference. Satellites, vibrations and surfaces are left out.", "The level's depth is from the crystal's own cell, and the screening part from two runs of the supercell with the same settings, with the hole and without. There the hole's atom is a species of its own, and the others may have softer PAW files.", "The reference was calculated at its measured structure."], "structure": {"cell": {"a": 10.695}, "sites": [["Pd", "1a", 0, 0, 0], ["Pd", "3c", 0, 0.5, 0.5], ["Pd", "6f", 0.2598, 0.5, 0.5], ["Pd", "24m", 0.1486, 0.1486, 0.3499], ["Se", "6e", 0.2414, 0, 0], ["Se", "12i", 0, 0.3306, 0.3306], ["Se", "12j", 0.5, 0.2699, 0.2699]], "relaxed_in": "r²SCAN", "starting_structure": "a measured one from the Crystallography Open Database"}, "values": {"binding_energy_from_the_fermi_level_eV": 335.98, "binding_energy_shift_eV": 0.9, "initial_state_part_eV": 0.44, "screening_part_eV": 0.46, "binding_energy_from_the_fermi_level_by_site_eV": {"Pd1": 335.92, "Pd2": 335.67, "Pd3": 336.33, "Pd4": 335.94}, "binding_energy_shift_by_site_eV": {"Pd1": 0.84, "Pd2": 0.59, "Pd3": 1.25, "Pd4": 0.86}, "initial_state_part_by_site_eV": {"Pd1": 1.03, "Pd2": 0.32, "Pd3": 0.71, "Pd4": 0.36}, "screening_part_by_site_eV": {"Pd1": -0.19, "Pd2": 0.26, "Pd3": 0.54, "Pd4": 0.5}, "counted_from": "the Fermi level", "reference_counted_from": "the Fermi level"}, "ground_state": {"method": "r²SCAN", "program": "our DFT code", "energy_above_hull_meV_per_atom": 0, "magnetic_order": "none"}, "run_times": {"this_property": ["VASP, r²SCAN ground state with its core levels, 2 runs: 15 s (1 atom, 24×24×24 k-mesh) and 46 min (64 atoms, 5×5×5 k-mesh) on 16 vCPUs (AMD EPYC).", "VASP, r²SCAN ΔSCF core-level binding energy from a ground state and a core-hole run, 5 runs: from 4.9 min (27 atoms, 4×4×4 k-mesh) to 20 min (64 atoms, 3×3×3 k-mesh) on 16 vCPUs, summing to 56 min.", "Together these used 27 vCPU-hours.", "Its runs, timed or not, include those on its reference."]}}